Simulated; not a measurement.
{"material": "amorphous Ba₂Lu₂O₅ on GaN", "family": "amorphous insulators on GaN and silicon carbide", "design": {"channel": "GaN", "host": "Lu", "guest": "Ba", "share": 0.5, "nitrogen": 0}, "what": "one periodic stack of amorphous Ba₂Lu₂O₅ and GaN(0001), with two interfaces", "formula": "Ba22Ga120Lu22H18N120O64", "method": "Quenched from the melt with the learned potential PET-MAD, and partly relaxed in r²SCAN with the channel's inner planes held. The barriers use this stack's line-up, HSE06 edges for the channel, and dielectric-dependent PBE0 edges for the vibrating glass. The channel is two mirrored halves, whose backs are capped with hydrogen and face each other across a gap.", "check_against_measurements": {"summary": "Barriers for holes were compared with 18 photoemission values from three groups, mostly of simple oxides on GaN. A change of insulator within one group's values was 0.63 eV off, against 1.03 eV for predicting no change, but among the metal oxides alone it was hardly better than predicting no change. Barriers for electrons failed the same check (1.6 eV off, no better than no change), and oxynitrides, the interface's own dipole and the other properties are unchecked.", "properties": {"barrier for holes": {"bar": "missed, with an error in a change of 0.63 eV, where 0.5 was allowed and predicting no change gives 1.03", "least_change_taken_as_resolved": "0.65 eV"}}, "failed": {"barrier for electrons": "an error in a change of 1.63 eV, against a bar of 0.50 and 1.60 for predicting no change"}}, "known_limit": "Against 12 measured cases on GaN and SiC, ten of this method's conduction edges were within about 0.8 eV, as often high as low. MgO's was about 3 eV too low, and that of an oxide of Al and Ti 1.5 eV too high. So a change in the barrier for electrons between insulators was no better than predicting none.", "caveats": ["By our own rule, a cell is partly crystallised if its cations' strongest Bragg peak is over half a perfect crystal's. Glassy ones have 0.15 to 0.4 of it, and some lie between.", "The hybrid's gaps of these glasses can miss those of real films by about 2 eV either way. Silica's is 9.9 eV against a measured 8.9 (Afanas'ev and Stesmans, 2000), and MgO's barriers on GaN are 2.3 eV for holes and 0.1 for electrons, against a measured 1.2 and 2.8 (Supardan and colleagues, 2019)."], "quench_ps": 13.8, "partly_crystallised": false, "strongest_bragg_peak_of_the_cations": 0.24, "barriers_ev": {"electrons": 1.363, "holes": 0.351}, "r2scan_gap_at_one_k_point_ev": 1.614, "largest_force_left_ev_angstrom": 0.065, "structure_from_learned_potential": {"lattice_angstrom": [[9.567, 5.524, 0.0], [-9.567, 5.524, 0.0], [0.0, 0.0, 50.381]], "sites_fractional": [["Ga", 0.9981, 0.5004, 0.5455], ["Ga", 0.1578, 0.8336, 0.5595], ["Ga", 0.9995, 0.0036, 0.5576], ["Ga", 0.1651, 0.3397, 0.5584], ["Ga", 0.336, 0.6703, 0.5621], ["Ga", 0.3334, 0.1631, 0.5468], ["Ga", 0.4985, 0.4983, 0.5587], ["Ga", 0.68, 0.8333, 0.5568], ["Ga", 0.4999, 0.0026, 0.5589], ["Ga", 0.6706, 0.3314, 0.5564], ["Ga", 0.8319, 0.6668, 0.5573], ["Ga", 0.8254, 0.1601, 0.5564], ["N", 0.1683, 0.67, 0.5453], ["N", 0.3285, 0.9923, 0.5439], ["N", 0.1691, 0.1729, 0.544], ["N", 0.3337, 0.5041, 0.546], ["N", 0.5048, 0.8348, 0.5472], ["N", 0.5021, 0.3325, 0.5441], ["N", 0.6629, 0.658, 0.5436], ["N", 0.8378, 0.0038, 0.5428], ["N", 0.6631, 0.1643, 0.5433], ["N", 0.8304, 0.4999, 0.5421], ["N", 0.9964, 0.8354, 0.5443], ["N", 0.9959, 0.3301, 0.5438], ["Ga", 0.1717, 0.6713, 0.5052], ["Ga", 0.3332, 0.9959, 0.5046], ["Ga", 0.1637, 0.167, 0.5046], ["Ga", 0.334, 0.5015, 0.5067], ["Ga", 0.5013, 0.8333, 0.5071], ["Ga", 0.5031, 0.3368, 0.5046], ["Ga", 0.6662, 0.6657, 0.5055], ["Ga", 0.8335, 0.9997, 0.5049], ["Ga", 0.666, 0.1658, 0.5052], ["Ga", 0.8299, 0.5005, 0.5037], ["Ga", 0.9994, 0.8336, 0.5059], ["Ga", 0.9993, 0.3292, 0.5043], ["N", 0.0, 0.5, 0.4927], ["N", 0.1667, 0.8333, 0.4927], ["N", 0.0, 0.0, 0.4927], ["N", 0.1667, 0.3333, 0.4927], ["N", 0.3333, 0.6667, 0.4927], ["N", 0.3333, 0.1667, 0.4927], ["N", 0.5, 0.5, 0.4927], ["N", 0.6667, 0.8333, 0.4927], ["N", 0.5, 0.0, 0.4927], ["N", 0.6667, 0.3333, 0.4927], ["N", 0.8333, 0.6667, 0.4927], ["N", 0.8333, 0.1667, 0.4927], ["Ga", 0.0, 0.5, 0.4538], ["Ga", 0.1667, 0.8333, 0.4538], ["Ga", 0.0, 0.0, 0.4538], ["Ga", 0.1667, 0.3333, 0.4538], ["Ga", 0.3333, 0.6667, 0.4538], ["Ga", 0.3333, 0.1667, 0.4538], ["Ga", 0.5, 0.5, 0.4538], ["Ga", 0.6667, 0.8333, 0.4538], ["Ga", 0.5, 0.0, 0.4538], ["Ga", 0.6667, 0.3333, 0.4538], ["Ga", 0.8333, 0.6667, 0.4538], ["Ga", 0.8333, 0.1667, 0.4538], ["N", 0.1667, 0.6667, 0.4411], ["N", 0.3333, 1.0, 0.4411], ["N", 0.1667, 0.1667, 0.4411], ["N", 0.3333, 0.5, 0.4411], ["N", 0.5, 0.8333, 0.4411], ["N", 0.5, 0.3333, 0.4411], ["N", 0.6667, 0.6667, 0.4411], ["N", 0.8333, 1.0, 0.4411], ["N", 0.6667, 0.1667, 0.4411], ["N", 0.8333, 0.5, 0.4411], ["N", 0.0, 0.8333, 0.4411], ["N", 1.0, 0.3333, 0.4411], ["Ga", 0.1667, 0.6667, 0.4023], ["Ga", 0.3333, 1.0, 0.4023], ["Ga", 0.1667, 0.1667, 0.4023], ["Ga", 0.3333, 0.5, 0.4023], ["Ga", 0.5, 0.8333, 0.4023], ["Ga", 0.5, 0.3333, 0.4023], ["Ga", 0.6667, 0.6667, 0.4023], ["Ga", 0.8333, 1.0, 0.4023], ["Ga", 0.6667, 0.1667, 0.4023], ["Ga", 0.8333, 0.5, 0.4023], ["Ga", 0.0, 0.8333, 0.4023], ["Ga", 1.0, 0.3333, 0.4023], ["N", 0.0, 0.5, 0.3896], ["N", 0.1667, 0.8333, 0.3896], ["N", 0.0, 0.0, 0.3896], ["N", 0.1667, 0.3333, 0.3896], ["N", 0.3333, 0.6667, 0.3896], ["N", 0.3333, 0.1667, 0.3896], ["N", 0.5, 0.5, 0.3896], ["N", 0.6667, 0.8333, 0.3896], ["N", 0.5, 0.0, 0.3896], ["N", 0.6667, 0.3333, 0.3896], ["N", 0.8333, 0.6667, 0.3896], ["N", 0.8333, 0.1667, 0.3896], ["Ga", 0.0, 0.5, 0.3507], ["Ga", 0.1667, 0.8333, 0.3507], ["Ga", 0.0, 0.0, 0.3507], ["Ga", 0.1667, 0.3333, 0.3507], ["Ga", 0.3333, 0.6667, 0.3507], ["Ga", 0.3333, 0.1667, 0.3507], ["Ga", 0.5, 0.5, 0.3507], ["Ga", 0.6667, 0.8333, 0.3507], ["Ga", 0.5, 0.0, 0.3507], ["Ga", 0.6667, 0.3333, 0.3507], ["Ga", 0.8333, 0.6667, 0.3507], ["Ga", 0.8333, 0.1667, 0.3507], ["N", 0.1667, 0.6667, 0.338], ["N", 0.3333, 1.0, 0.338], ["N", 0.1667, 0.1667, 0.338], ["N", 0.3333, 0.5, 0.338], ["N", 0.5, 0.8333, 0.338], ["N", 0.5, 0.3333, 0.338], ["N", 0.6667, 0.6667, 0.338], ["N", 0.8333, 1.0, 0.338], ["N", 0.6667, 0.1667, 0.338], ["N", 0.8333, 0.5, 0.338], ["N", 0.0, 0.8333, 0.338], ["N", 1.0, 0.3333, 0.338], ["H", 0.3333, 1.0, 0.3178], ["H", 0.1667, 0.1667, 0.3178], ["H", 0.3333, 0.5, 0.3178], ["H", 0.5, 0.8333, 0.3178], ["H", 0.6667, 0.6667, 0.3178], ["H", 0.6667, 0.1667, 0.3178], ["H", 0.8333, 0.5, 0.3178], ["H", 0.0, 0.8333, 0.3178], ["H", 1.0, 0.3333, 0.3178], ["Ga", 0.0061, 0.508, 0.9987], ["Ga", 0.1709, 0.8387, 0.9969], ["Ga", 0.001, 0.9999, 0.0071], ["Ga", 0.1682, 0.3361, 0.9977], ["Ga", 0.3368, 0.6686, 0.9961], ["Ga", 0.3373, 0.1702, 0.001], ["Ga", 0.503, 0.5042, 0.9996], ["Ga", 0.6644, 0.8313, 0.001], ["Ga", 0.4966, 0.999, 0.0018], ["Ga", 0.6661, 0.3349, 0.0092], ["Ga", 0.8323, 0.671, 0.9969], ["Ga", 0.8341, 0.1665, 0.9975], ["N", 0.1713, 0.6733, 0.0114], ["N", 0.3311, 0.0019, 0.0135], ["N", 0.1678, 0.1695, 0.0126], ["N", 0.3337, 0.5004, 0.0118], ["N", 0.4984, 0.8325, 0.0131], ["N", 0.5007, 0.3376, 0.0144], ["N", 0.6697, 0.6677, 0.0131], ["N", 0.8339, 0.0024, 0.0127], ["N", 0.6697, 0.1679, 0.0131], ["N", 0.8352, 0.5048, 0.0118], ["N", 0.0006, 0.8317, 0.0121], ["N", 0.9993, 0.3347, 0.0109], ["Ga", 0.169, 0.6685, 0.0504], ["Ga", 0.3321, 0.9992, 0.0516], ["Ga", 0.1684, 0.1694, 0.0521], ["Ga", 0.3333, 0.501, 0.0506], ["Ga", 0.4984, 0.8314, 0.0514], ["Ga", 0.498, 0.3344, 0.0531], ["Ga", 0.6672, 0.6663, 0.0514], ["Ga", 0.8316, 0.0002, 0.0522], ["Ga", 0.6672, 0.1643, 0.0525], ["Ga", 0.8369, 0.5037, 0.0519], ["Ga", 0.0006, 0.8309, 0.0516], ["Ga", 0.0003, 0.3336, 0.0504], ["N", 0.0, 0.5, 0.0643], ["N", 0.1667, 0.8333, 0.0643], ["N", 0.0, 0.0, 0.0643], ["N", 0.1667, 0.3333, 0.0643], ["N", 0.3333, 0.6667, 0.0643], ["N", 0.3333, 0.1667, 0.0643], ["N", 0.5, 0.5, 0.0643], ["N", 0.6667, 0.8333, 0.0643], ["N", 0.5, 0.0, 0.0643], ["N", 0.6667, 0.3333, 0.0643], ["N", 0.8333, 0.6667, 0.0643], ["N", 0.8333, 0.1667, 0.0643], ["Ga", 0.0, 0.5, 0.1031], ["Ga", 0.1667, 0.8333, 0.1031], ["Ga", 0.0, 0.0, 0.1031], ["Ga", 0.1667, 0.3333, 0.1031], ["Ga", 0.3333, 0.6667, 0.1031], ["Ga", 0.3333, 0.1667, 0.1031], ["Ga", 0.5, 0.5, 0.1031], ["Ga", 0.6667, 0.8333, 0.1031], ["Ga", 0.5, 0.0, 0.1031], ["Ga", 0.6667, 0.3333, 0.1031], ["Ga", 0.8333, 0.6667, 0.1031], ["Ga", 0.8333, 0.1667, 0.1031], ["N", 0.1667, 0.6667, 0.1158], ["N", 0.3333, 1.0, 0.1158], ["N", 0.1667, 0.1667, 0.1158], ["N", 0.3333, 0.5, 0.1158], ["N", 0.5, 0.8333, 0.1158], ["N", 0.5, 0.3333, 0.1158], ["N", 0.6667, 0.6667, 0.1158], ["N", 0.8333, 1.0, 0.1158], ["N", 0.6667, 0.1667, 0.1158], ["N", 0.8333, 0.5, 0.1158], ["N", 0.0, 0.8333, 0.1158], ["N", 1.0, 0.3333, 0.1158], ["Ga", 0.1667, 0.6667, 0.1547], ["Ga", 0.3333, 1.0, 0.1547], ["Ga", 0.1667, 0.1667, 0.1547], ["Ga", 0.3333, 0.5, 0.1547], ["Ga", 0.5, 0.8333, 0.1547], ["Ga", 0.5, 0.3333, 0.1547], ["Ga", 0.6667, 0.6667, 0.1547], ["Ga", 0.8333, 1.0, 0.1547], ["Ga", 0.6667, 0.1667, 0.1547], ["Ga", 0.8333, 0.5, 0.1547], ["Ga", 0.0, 0.8333, 0.1547], ["Ga", 1.0, 0.3333, 0.1547], ["N", 0.0, 0.5, 0.1674], ["N", 0.1667, 0.8333, 0.1674], ["N", 0.0, 0.0, 0.1674], ["N", 0.1667, 0.3333, 0.1674], ["N", 0.3333, 0.6667, 0.1674], ["N", 0.3333, 0.1667, 0.1674], ["N", 0.5, 0.5, 0.1674], ["N", 0.6667, 0.8333, 0.1674], ["N", 0.5, 0.0, 0.1674], ["N", 0.6667, 0.3333, 0.1674], ["N", 0.8333, 0.6667, 0.1674], ["N", 0.8333, 0.1667, 0.1674], ["Ga", 0.0, 0.5, 0.2062], ["Ga", 0.1667, 0.8333, 0.2062], ["Ga", 0.0, 0.0, 0.2062], ["Ga", 0.1667, 0.3333, 0.2062], ["Ga", 0.3333, 0.6667, 0.2062], ["Ga", 0.3333, 0.1667, 0.2062], ["Ga", 0.5, 0.5, 0.2062], ["Ga", 0.6667, 0.8333, 0.2062], ["Ga", 0.5, 0.0, 0.2062], ["Ga", 0.6667, 0.3333, 0.2062], ["Ga", 0.8333, 0.6667, 0.2062], ["Ga", 0.8333, 0.1667, 0.2062], ["N", 0.1667, 0.6667, 0.2189], ["N", 0.3333, 1.0, 0.2189], ["N", 0.1667, 0.1667, 0.2189], ["N", 0.3333, 0.5, 0.2189], ["N", 0.5, 0.8333, 0.2189], ["N", 0.5, 0.3333, 0.2189], ["N", 0.6667, 0.6667, 0.2189], ["N", 0.8333, 1.0, 0.2189], ["N", 0.6667, 0.1667, 0.2189], ["N", 0.8333, 0.5, 0.2189], ["N", 0.0, 0.8333, 0.2189], ["N", 1.0, 0.3333, 0.2189], ["H", 0.3333, 1.0, 0.2392], ["H", 0.1667, 0.1667, 0.2392], ["H", 0.3333, 0.5, 0.2392], ["H", 0.5, 0.8333, 0.2392], ["H", 0.6667, 0.6667, 0.2392], ["H", 0.6667, 0.1667, 0.2392], ["H", 0.8333, 0.5, 0.2392], ["H", 0.0, 0.8333, 0.2392], ["H", 1.0, 0.3333, 0.2392], ["O", 0.7442, 0.6774, 0.6371], ["O", 0.3556, 0.6159, 0.8577], ["Ba", 0.2521, 0.1767, 0.7496], ["Ba", 0.3219, 0.8719, 0.6284], ["O", 0.2271, 0.4564, 0.7149], ["Ba", 0.4095, 0.8164, 0.89], ["O", 0.1673, 0.3255, 0.9612], ["Lu", 0.4851, 0.7233, 0.7749], ["O", 0.9609, 0.902, 0.7651], ["O", 0.6714, 0.8489, 0.9123], ["Lu", 0.08, 0.7605, 0.6791], ["Lu", 0.977, 0.8992, 0.7237], ["O", 0.7992, 0.1304, 0.5922], ["O", 0.954, 0.5682, 0.6573], ["O", 0.5876, 0.5995, 0.756], ["O", 0.0027, 0.5258, 0.9626], ["O", 0.7537, 0.823, 0.5885], ["O", 0.856, 0.6149, 0.791], ["O", 0.3246, 0.5444, 0.7955], ["Ba", 0.922, 0.062, 0.8055], ["O", 0.0321, 0.1222, 0.7119], ["O", 0.8105, 0.1425, 0.961], ["O", 0.5228, 0.5042, 0.9636], ["O", 0.3678, 0.8173, 0.7872], ["O", 0.1596, 0.6737, 0.9117], ["Ba", 0.2446, 0.5027, 0.6657], ["O", 0.6783, 0.834, 0.7952], ["Ba", 0.1036, 0.8407, 0.805], ["Ba", 0.4019, 0.1801, 0.6806], ["Lu", 0.3655, 0.46, 0.8791], ["O", 0.0239, 0.885, 0.9051], ["O", 0.1727, 0.8718, 0.961], ["O", 0.8584, 0.634, 0.5922], ["Ba", 0.5885, 0.3264, 0.8861], ["O", 0.1696, 0.9713, 0.7027], ["O", 0.0841, 0.9004, 0.649], ["O", 0.1425, 0.335, 0.5944], ["Ba", 0.4585, 0.3791, 0.8082], ["Ba", 0.7188, 0.6042, 0.6831], ["Lu", 0.6602, 0.677, 0.9385], ["O", 0.9926, 0.9233, 0.8393], ["Lu", 0.7709, 0.7292, 0.7774], ["Lu", 0.0185, 0.0333, 0.6711], ["O", 0.0239, 0.4668, 0.7544], ["Ba", 0.8188, 0.7549, 0.8748], ["Ba", 0.7738, 0.3588, 0.9435], ["O", 0.0383, 0.0398, 0.5932], ["O", 0.3242, 0.8786, 0.8444], ["Ba", 0.9963, 0.1492, 0.9248], ["Lu", 0.8332, 0.4358, 0.8126], ["Ba", 0.4998, 0.0643, 0.8057], ["Lu", 0.6317, 0.9728, 0.9421], ["Lu", 0.4463, 0.5436, 0.7206], ["Lu", 0.1543, 0.5113, 0.9374], ["Lu", 0.357, 0.3529, 0.9389], ["Ba", 0.2894, 0.2189, 0.6095], ["Ba", 0.604, 0.7927, 0.6252], ["O", 0.4907, 0.0383, 0.5941], ["Lu", 0.9355, 0.8374, 0.6148], ["O", 0.4627, 0.7445, 0.7339], ["Ba", 0.6174, 0.9036, 0.6939], ["O", 0.8553, 0.3043, 0.7066], ["O", 0.6513, 0.3168, 0.789], ["O", 0.8355, 0.6826, 0.9605], ["Lu", 0.8275, 0.3611, 0.6683], ["O", 0.3107, 0.1182, 0.7932], ["O", 0.0882, 0.2525, 0.767], ["O", 0.16, 0.2206, 0.6492], ["O", 0.0829, 0.5792, 0.8175], ["Lu", 0.0268, 0.3005, 0.7283], ["O", 0.4994, 0.6324, 0.6821], ["Ba", 0.0275, 0.5382, 0.6084], ["O", 0.9452, 0.3444, 0.9152], ["O", 0.2236, 0.394, 0.9099], ["O", 0.9114, 0.2874, 0.8108], ["O", 0.3196, 0.6802, 0.5981], ["O", 0.8957, 0.2954, 0.6368], ["O", 0.9527, 0.6926, 0.7151], ["O", 0.4943, 0.0089, 0.9661], ["O", 0.3658, 0.2, 0.9657], ["O", 0.7027, 0.343, 0.5921], ["O", 0.7589, 0.4426, 0.8492], ["Lu", 0.6772, 0.4941, 0.6151], ["O", 0.4756, 0.3647, 0.7123], ["Ba", 0.2123, 0.6971, 0.7338], ["Lu", 0.0119, 0.7286, 0.9316], ["O", 0.829, 0.8601, 0.6946], ["O", 0.8717, 0.9819, 0.6402], ["O", 0.3305, 0.6522, 0.9603], ["O", 0.2527, 0.7369, 0.6787], ["Lu", 0.9706, 0.1683, 0.6174], ["Ba", 0.7778, 0.4361, 0.7451], ["Ba", 0.9921, 0.5002, 0.8762], ["O", 0.6591, 0.8263, 0.9653], ["O", 0.8348, 0.5679, 0.908], ["O", 0.5237, 0.5134, 0.9078], ["O", 0.134, 0.8335, 0.5951], ["Ba", 0.214, 0.0337, 0.8693], ["O", 0.5723, 0.0283, 0.6511], ["Lu", 0.6676, 0.1714, 0.6184], ["O", 0.6405, 0.3394, 0.648], ["Lu", 0.0957, 0.4219, 0.7892], ["Lu", 0.3541, 0.0421, 0.941], ["Lu", 0.2958, 0.693, 0.8247], ["O", 0.4997, 0.4688, 0.5948], ["O", 0.5234, 0.0549, 0.9148], ["O", 0.3911, 0.3188, 0.8556], ["O", 0.3335, 0.1845, 0.9134]]}, "structure_after_r2scan": {"lattice_angstrom": [[9.567, 5.524, 0.0], [-9.567, 5.524, 0.0], [0.0, 0.0, 50.381]], "sites_fractional": [["Ga", 0.9979, 0.4998, 0.5461], ["Ga", 0.1581, 0.8332, 0.5597], ["Ga", 0.0009, 0.0046, 0.5579], ["Ga", 0.1651, 0.3393, 0.5586], ["Ga", 0.3365, 0.6703, 0.5621], ["Ga", 0.3342, 0.1639, 0.548], ["Ga", 0.4987, 0.4989, 0.559], ["Ga", 0.6796, 0.833, 0.5581], ["Ga", 0.5002, 0.0034, 0.5595], ["Ga", 0.6707, 0.3315, 0.5568], ["Ga", 0.8331, 0.6673, 0.5576], ["Ga", 0.8241, 0.1589, 0.5571], ["N", 0.1684, 0.6696, 0.5451], ["N", 0.3289, 0.9931, 0.5441], ["N", 0.1698, 0.1734, 0.544], ["N", 0.3338, 0.5038, 0.5459], ["N", 0.5055, 0.8356, 0.5473], ["N", 0.5026, 0.3331, 0.5442], ["N", 0.6638, 0.6589, 0.5439], ["N", 0.8376, 0.0031, 0.5433], ["N", 0.6632, 0.1645, 0.5434], ["N", 0.8306, 0.5, 0.5422], ["N", 0.9972, 0.8361, 0.5443], ["N", 0.9952, 0.3292, 0.5439], ["Ga", 0.1716, 0.6713, 0.5054], ["Ga", 0.3332, 0.9963, 0.505], ["Ga", 0.1643, 0.1672, 0.5049], ["Ga", 0.3341, 0.5016, 0.5069], ["Ga", 0.5016, 0.8336, 0.5075], ["Ga", 0.5029, 0.3366, 0.505], ["Ga", 0.6662, 0.6659, 0.5058], ["Ga", 0.8334, 0.9995, 0.5055], ["Ga", 0.666, 0.1658, 0.5055], ["Ga", 0.83, 0.5006, 0.504], ["Ga", 0.9994, 0.8337, 0.5061], ["Ga", 0.9991, 0.329, 0.5047], ["N", 0.0, 0.5, 0.4927], ["N", 0.1667, 0.8333, 0.4927], ["N", 0.0, 0.0, 0.4927], ["N", 0.1667, 0.3333, 0.4927], ["N", 0.3333, 0.6667, 0.4927], ["N", 0.3333, 0.1667, 0.4927], ["N", 0.5, 0.5, 0.4927], ["N", 0.6667, 0.8333, 0.4927], ["N", 0.5, 0.0, 0.4927], ["N", 0.6667, 0.3333, 0.4927], ["N", 0.8333, 0.6667, 0.4927], ["N", 0.8333, 0.1667, 0.4927], ["Ga", 0.0, 0.5, 0.4538], ["Ga", 0.1667, 0.8333, 0.4538], ["Ga", 0.0, 0.0, 0.4538], ["Ga", 0.1667, 0.3333, 0.4538], ["Ga", 0.3333, 0.6667, 0.4538], ["Ga", 0.3333, 0.1667, 0.4538], ["Ga", 0.5, 0.5, 0.4538], ["Ga", 0.6667, 0.8333, 0.4538], ["Ga", 0.5, 0.0, 0.4538], ["Ga", 0.6667, 0.3333, 0.4538], ["Ga", 0.8333, 0.6667, 0.4538], ["Ga", 0.8333, 0.1667, 0.4538], ["N", 0.1667, 0.6667, 0.4411], ["N", 0.3333, 1.0, 0.4411], ["N", 0.1667, 0.1667, 0.4411], ["N", 0.3333, 0.5, 0.4411], ["N", 0.5, 0.8333, 0.4411], ["N", 0.5, 0.3333, 0.4411], ["N", 0.6667, 0.6667, 0.4411], ["N", 0.8333, 1.0, 0.4411], ["N", 0.6667, 0.1667, 0.4411], ["N", 0.8333, 0.5, 0.4411], ["N", 0.0, 0.8333, 0.4411], ["N", 1.0, 0.3333, 0.4411], ["Ga", 0.1667, 0.6667, 0.4023], ["Ga", 0.3333, 1.0, 0.4023], ["Ga", 0.1667, 0.1667, 0.4023], ["Ga", 0.3333, 0.5, 0.4023], ["Ga", 0.5, 0.8333, 0.4023], ["Ga", 0.5, 0.3333, 0.4023], ["Ga", 0.6667, 0.6667, 0.4023], ["Ga", 0.8333, 1.0, 0.4023], ["Ga", 0.6667, 0.1667, 0.4023], ["Ga", 0.8333, 0.5, 0.4023], ["Ga", 0.0, 0.8333, 0.4023], ["Ga", 1.0, 0.3333, 0.4023], ["N", 0.0, 0.5, 0.3896], ["N", 0.1667, 0.8333, 0.3896], ["N", 0.0, 0.0, 0.3896], ["N", 0.1667, 0.3333, 0.3896], ["N", 0.3333, 0.6667, 0.3896], ["N", 0.3333, 0.1667, 0.3896], ["N", 0.5, 0.5, 0.3896], ["N", 0.6667, 0.8333, 0.3896], ["N", 0.5, 0.0, 0.3896], ["N", 0.6667, 0.3333, 0.3896], ["N", 0.8333, 0.6667, 0.3896], ["N", 0.8333, 0.1667, 0.3896], ["Ga", 0.0, 0.5, 0.3507], ["Ga", 0.1667, 0.8333, 0.3507], ["Ga", 0.0, 0.0, 0.3507], ["Ga", 0.1667, 0.3333, 0.3507], ["Ga", 0.3333, 0.6667, 0.3507], ["Ga", 0.3333, 0.1667, 0.3507], ["Ga", 0.5, 0.5, 0.3507], ["Ga", 0.6667, 0.8333, 0.3507], ["Ga", 0.5, 0.0, 0.3507], ["Ga", 0.6667, 0.3333, 0.3507], ["Ga", 0.8333, 0.6667, 0.3507], ["Ga", 0.8333, 0.1667, 0.3507], ["N", 0.1667, 0.6667, 0.338], ["N", 0.3333, 1.0, 0.338], ["N", 0.1667, 0.1667, 0.338], ["N", 0.3333, 0.5, 0.338], ["N", 0.5, 0.8333, 0.338], ["N", 0.5, 0.3333, 0.338], ["N", 0.6667, 0.6667, 0.338], ["N", 0.8333, 1.0, 0.338], ["N", 0.6667, 0.1667, 0.338], ["N", 0.8333, 0.5, 0.338], ["N", 0.0, 0.8333, 0.338], ["N", 1.0, 0.3333, 0.338], ["H", 0.3333, 1.0, 0.3178], ["H", 0.1667, 0.1667, 0.3178], ["H", 0.3333, 0.5, 0.3178], ["H", 0.5, 0.8333, 0.3178], ["H", 0.6667, 0.6667, 0.3178], ["H", 0.6667, 0.1667, 0.3178], ["H", 0.8333, 0.5, 0.3178], ["H", 0.0, 0.8333, 0.3178], ["H", 1.0, 0.3333, 0.3178], ["Ga", 0.0034, 0.5053, 0.9987], ["Ga", 0.1705, 0.8367, 0.9972], ["Ga", 0.0003, 0.9977, 0.0066], ["Ga", 0.1677, 0.334, 0.9976], ["Ga", 0.3337, 0.6646, 0.9957], ["Ga", 0.3354, 0.1675, 0.0008], ["Ga", 0.504, 0.5023, 0.9987], ["Ga", 0.661, 0.8269, 0.0001], ["Ga", 0.4973, 0.999, 0.0011], ["Ga", 0.6655, 0.3342, 0.0088], ["Ga", 0.8338, 0.6731, 0.998], ["Ga", 0.8338, 0.1629, 0.9978], ["N", 0.1693, 0.6702, 0.0115], ["N", 0.3318, 0.0006, 0.0134], ["N", 0.1666, 0.1677, 0.0128], ["N", 0.3347, 0.4986, 0.0115], ["N", 0.4963, 0.831, 0.0126], ["N", 0.4994, 0.3352, 0.0142], ["N", 0.6679, 0.6657, 0.0133], ["N", 0.8318, 0.9976, 0.0126], ["N", 0.6705, 0.1676, 0.0131], ["N", 0.8345, 0.5043, 0.0122], ["N", 0.0033, 0.8325, 0.013], ["N", 0.9989, 0.3329, 0.0111], ["Ga", 0.1688, 0.6682, 0.0501], ["Ga", 0.3322, 0.9991, 0.0514], ["Ga", 0.1681, 0.1691, 0.0518], ["Ga", 0.3336, 0.5008, 0.0502], ["Ga", 0.498, 0.8312, 0.0509], ["Ga", 0.4978, 0.3344, 0.0526], ["Ga", 0.6666, 0.6661, 0.0512], ["Ga", 0.8312, 0.9995, 0.0518], ["Ga", 0.6671, 0.1643, 0.0522], ["Ga", 0.8367, 0.5036, 0.0517], ["Ga", 0.0011, 0.8314, 0.0517], ["Ga", 0.0003, 0.3335, 0.0502], ["N", 0.0, 0.5, 0.0643], ["N", 0.1667, 0.8333, 0.0643], ["N", 0.0, 0.0, 0.0643], ["N", 0.1667, 0.3333, 0.0643], ["N", 0.3333, 0.6667, 0.0643], ["N", 0.3333, 0.1667, 0.0643], ["N", 0.5, 0.5, 0.0643], ["N", 0.6667, 0.8333, 0.0643], ["N", 0.5, 0.0, 0.0643], ["N", 0.6667, 0.3333, 0.0643], ["N", 0.8333, 0.6667, 0.0643], ["N", 0.8333, 0.1667, 0.0643], ["Ga", 0.0, 0.5, 0.1031], ["Ga", 0.1667, 0.8333, 0.1031], ["Ga", 0.0, 0.0, 0.1031], ["Ga", 0.1667, 0.3333, 0.1031], ["Ga", 0.3333, 0.6667, 0.1031], ["Ga", 0.3333, 0.1667, 0.1031], ["Ga", 0.5, 0.5, 0.1031], ["Ga", 0.6667, 0.8333, 0.1031], ["Ga", 0.5, 0.0, 0.1031], ["Ga", 0.6667, 0.3333, 0.1031], ["Ga", 0.8333, 0.6667, 0.1031], ["Ga", 0.8333, 0.1667, 0.1031], ["N", 0.1667, 0.6667, 0.1158], ["N", 0.3333, 1.0, 0.1158], ["N", 0.1667, 0.1667, 0.1158], ["N", 0.3333, 0.5, 0.1158], ["N", 0.5, 0.8333, 0.1158], ["N", 0.5, 0.3333, 0.1158], ["N", 0.6667, 0.6667, 0.1158], ["N", 0.8333, 1.0, 0.1158], ["N", 0.6667, 0.1667, 0.1158], ["N", 0.8333, 0.5, 0.1158], ["N", 0.0, 0.8333, 0.1158], ["N", 1.0, 0.3333, 0.1158], ["Ga", 0.1667, 0.6667, 0.1547], ["Ga", 0.3333, 1.0, 0.1547], ["Ga", 0.1667, 0.1667, 0.1547], ["Ga", 0.3333, 0.5, 0.1547], ["Ga", 0.5, 0.8333, 0.1547], ["Ga", 0.5, 0.3333, 0.1547], ["Ga", 0.6667, 0.6667, 0.1547], ["Ga", 0.8333, 1.0, 0.1547], ["Ga", 0.6667, 0.1667, 0.1547], ["Ga", 0.8333, 0.5, 0.1547], ["Ga", 0.0, 0.8333, 0.1547], ["Ga", 1.0, 0.3333, 0.1547], ["N", 0.0, 0.5, 0.1674], ["N", 0.1667, 0.8333, 0.1674], ["N", 0.0, 0.0, 0.1674], ["N", 0.1667, 0.3333, 0.1674], ["N", 0.3333, 0.6667, 0.1674], ["N", 0.3333, 0.1667, 0.1674], ["N", 0.5, 0.5, 0.1674], ["N", 0.6667, 0.8333, 0.1674], ["N", 0.5, 0.0, 0.1674], ["N", 0.6667, 0.3333, 0.1674], ["N", 0.8333, 0.6667, 0.1674], ["N", 0.8333, 0.1667, 0.1674], ["Ga", 0.0, 0.5, 0.2062], ["Ga", 0.1667, 0.8333, 0.2062], ["Ga", 0.0, 0.0, 0.2062], ["Ga", 0.1667, 0.3333, 0.2062], ["Ga", 0.3333, 0.6667, 0.2062], ["Ga", 0.3333, 0.1667, 0.2062], ["Ga", 0.5, 0.5, 0.2062], ["Ga", 0.6667, 0.8333, 0.2062], ["Ga", 0.5, 0.0, 0.2062], ["Ga", 0.6667, 0.3333, 0.2062], ["Ga", 0.8333, 0.6667, 0.2062], ["Ga", 0.8333, 0.1667, 0.2062], ["N", 0.1667, 0.6667, 0.2189], ["N", 0.3333, 1.0, 0.2189], ["N", 0.1667, 0.1667, 0.2189], ["N", 0.3333, 0.5, 0.2189], ["N", 0.5, 0.8333, 0.2189], ["N", 0.5, 0.3333, 0.2189], ["N", 0.6667, 0.6667, 0.2189], ["N", 0.8333, 1.0, 0.2189], ["N", 0.6667, 0.1667, 0.2189], ["N", 0.8333, 0.5, 0.2189], ["N", 0.0, 0.8333, 0.2189], ["N", 1.0, 0.3333, 0.2189], ["H", 0.3333, 1.0, 0.2392], ["H", 0.1667, 0.1667, 0.2392], ["H", 0.3333, 0.5, 0.2392], ["H", 0.5, 0.8333, 0.2392], ["H", 0.6667, 0.6667, 0.2392], ["H", 0.6667, 0.1667, 0.2392], ["H", 0.8333, 0.5, 0.2392], ["H", 0.0, 0.8333, 0.2392], ["H", 1.0, 0.3333, 0.2392], ["O", 0.7564, 0.6789, 0.6385], ["O", 0.309, 0.5863, 0.8588], ["Ba", 0.234, 0.1716, 0.7484], ["Ba", 0.3224, 0.8705, 0.6285], ["O", 0.2129, 0.4479, 0.7171], ["Ba", 0.3952, 0.7948, 0.8917], ["O", 0.1622, 0.3174, 0.9614], ["Lu", 0.4771, 0.7156, 0.7762], ["O", 0.9502, 0.9023, 0.7652], ["O", 0.6984, 0.8563, 0.9126], ["Lu", 0.0942, 0.7763, 0.6809], ["Lu", 0.9585, 0.8975, 0.7236], ["O", 0.7968, 0.1311, 0.5927], ["O", 0.0068, 0.576, 0.6583], ["O", 0.5815, 0.5916, 0.757], ["O", 0.9894, 0.5127, 0.9627], ["O", 0.7491, 0.8202, 0.5899], ["O", 0.8518, 0.6182, 0.7923], ["O", 0.317, 0.5391, 0.7965], ["Ba", 0.9126, 0.0591, 0.8081], ["O", 0.0127, 0.1192, 0.7127], ["O", 0.8096, 0.1308, 0.9618], ["O", 0.5287, 0.4947, 0.9631], ["O", 0.3613, 0.8141, 0.7869], ["O", 0.1389, 0.6463, 0.9114], ["Ba", 0.2266, 0.5016, 0.6682], ["O", 0.6677, 0.8249, 0.7978], ["Ba", 0.1031, 0.8467, 0.8043], ["Ba", 0.4209, 0.1611, 0.6837], ["Lu", 0.3499, 0.4437, 0.8785], ["O", 0.0455, 0.8846, 0.906], ["O", 0.1742, 0.8643, 0.9613], ["O", 0.8608, 0.6365, 0.5923], ["Ba", 0.6011, 0.3502, 0.8866], ["O", 0.1578, 0.9826, 0.7025], ["O", 0.0939, 0.9102, 0.6492], ["O", 0.1404, 0.3361, 0.5943], ["Ba", 0.4475, 0.371, 0.8062], ["Ba", 0.711, 0.6028, 0.6847], ["Lu", 0.6698, 0.6675, 0.9367], ["O", 0.003, 0.9355, 0.8393], ["Lu", 0.7642, 0.7286, 0.7782], ["Lu", 0.021, 0.041, 0.6722], ["O", 0.0044, 0.4571, 0.7575], ["Ba", 0.8343, 0.7548, 0.8742], ["Ba", 0.7602, 0.3354, 0.9438], ["O", 0.0411, 0.0414, 0.5933], ["O", 0.3283, 0.879, 0.8451], ["Ba", 0.9864, 0.1258, 0.9246], ["Lu", 0.839, 0.4488, 0.8155], ["Ba", 0.4953, 0.0614, 0.8066], ["Lu", 0.6322, 0.9634, 0.9415], ["Lu", 0.4333, 0.5307, 0.7218], ["Lu", 0.1369, 0.4901, 0.9377], ["Lu", 0.3536, 0.3494, 0.9387], ["Ba", 0.2886, 0.2262, 0.6121], ["Ba", 0.6183, 0.8026, 0.629], ["O", 0.4904, 0.0415, 0.5943], ["Lu", 0.9429, 0.8413, 0.6156], ["O", 0.4483, 0.7292, 0.7352], ["Ba", 0.5781, 0.8845, 0.6958], ["O", 0.8456, 0.3107, 0.7074], ["O", 0.652, 0.3188, 0.7931], ["O", 0.8497, 0.7072, 0.9629], ["Lu", 0.84, 0.3774, 0.6689], ["O", 0.309, 0.1129, 0.7913], ["O", 0.0689, 0.2433, 0.7687], ["O", 0.1485, 0.2293, 0.6497], ["O", 0.08, 0.5867, 0.8169], ["Lu", 0.0094, 0.2958, 0.7302], ["O", 0.4836, 0.62, 0.6832], ["Ba", 0.0334, 0.5378, 0.6083], ["O", 0.9267, 0.3248, 0.9154], ["O", 0.2041, 0.3696, 0.9088], ["O", 0.9183, 0.2953, 0.8175], ["O", 0.3181, 0.6793, 0.5979], ["O", 0.8902, 0.2916, 0.6376], ["O", 0.9509, 0.6976, 0.7142], ["O", 0.503, 0.0198, 0.9658], ["O", 0.3544, 0.191, 0.9655], ["O", 0.7031, 0.3457, 0.5923], ["O", 0.7938, 0.4818, 0.8534], ["Lu", 0.6787, 0.4993, 0.6148], ["O", 0.4686, 0.3523, 0.7143], ["Ba", 0.2002, 0.6905, 0.7384], ["Lu", 0.0081, 0.7196, 0.9327], ["O", 0.8079, 0.8559, 0.6948], ["O", 0.8769, 0.9813, 0.6398], ["O", 0.312, 0.6354, 0.9604], ["O", 0.2818, 0.7793, 0.6851], ["Lu", 0.9693, 0.1696, 0.618], ["Ba", 0.7617, 0.4343, 0.748], ["Ba", 0.012, 0.4666, 0.8734], ["O", 0.6402, 0.8084, 0.9648], ["O", 0.7974, 0.5804, 0.9151], ["O", 0.5056, 0.516, 0.9074], ["O", 0.1347, 0.8313, 0.5952], ["Ba", 0.2278, 0.0363, 0.8698], ["O", 0.5605, 0.0387, 0.652], ["Lu", 0.6678, 0.1777, 0.6195], ["O", 0.6553, 0.3546, 0.6483], ["Lu", 0.0872, 0.4154, 0.7914], ["Lu", 0.3519, 0.036, 0.9403], ["Lu", 0.2895, 0.6919, 0.8251], ["O", 0.497, 0.4684, 0.595], ["O", 0.5105, 0.0282, 0.9143], ["O", 0.3988, 0.3179, 0.8546], ["O", 0.3528, 0.1931, 0.9131]]}, "definitions": "The barrier for holes is the channel's valence edge less the insulator's, and that for electrons is the insulator's conduction edge less the channel's. By our own rule, the glass's valence edge passes over one filled level for every 20 anions, which in oxides usually puts it 0.2 to 0.7 eV under the highest, and with nitrogen can put it further. Its conduction edge passes over up to as many empty levels that are spread over fewer than ten atoms.", "run_times": ["r²SCAN and HSE06 on the channel's crystal (4 atoms): 11 s on 16 vCPUs (Intel Xeon).", "melt, quench and vibrations of the glass with PET-MAD, 6 runs (90 atoms): 1,459 to 2,701 s each on 4 vCPUs (AMD EPYC).", "r²SCAN relaxation of the glass in the DFT code, 6 runs (90 atoms): 147 to 677 s each on 16 vCPUs (AMD EPYC, Intel Xeon).", "levels of the glass in the DFT code, once with HSE06 and twice with dielectric-dependent PBE0, 6 runs (90 atoms): 462 to 1,016 s each on 16 vCPUs (AMD EPYC, Intel Xeon).", "melt and quench of the insulator on the channel with PET-MAD, 10 runs (276 atoms): 1,076 to 1,989 s each on 16 vCPUs (AMD EPYC).", "r²SCAN relaxation of the stack in the DFT code, 10 runs (366 atoms): 608 to 1,109 s each on 16 vCPUs (AMD EPYC, Intel Xeon)."]}